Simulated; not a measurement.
{"formula": "Fe2RuSi", "space_group": "P4mm", "property": "relaxed structure and formation energy", "method": {"name": "r²SCAN", "program": "dft", "known_error": "On magnetic metals in our tests, it missed measured formation enthalpies by 0.08 eV per atom and volumes by 2% on average. Its competing phases and elements may have used any of our builds. Put on one zero, their energies agreed within 0.13 meV per atom in nine of ten, but about one magnetic run in fifty ended in another state."}, "notes": ["A learned potential took the relaxation's first steps, and DFT finished it. No distortion of lower symmetry was looked for, except any that an order of spins or orbitals brings, so the crystal may be unstable against one.", "The hull is built from a list of measured and predicted phases of these elements, in the same method. Most of those were relaxed by a learned potential and then loosely by DFT, which in a few left the potential's cell as it was.", "In our tests the cohesive energies of 22 transition metals missed by 0.4 eV per atom on average, and a compound carries its elements' errors in proportion.", "The states at the Fermi level are averaged over about 0.1 eV.", "A label such as Fe1 counts that element's sites, in the structure's order.", "The formation energy is relative to ferromagnetic bcc Fe, hcp Ru and diamond Si.", "r²SCAN puts the magnetic metals Cr, Fe and Co too low in energy beside many of their compounds, so one that has been made can seem unstable, most of all where that element is among its competing phases. In our tests, the formation energies of CoSb, Co₂P, Zr₂Co, HfCo₂, FeGe, FeSi and Cr₃Si lay about 0.1 to 0.2 eV per atom above measured ones, but those of Pt's alloys with Cr or Fe (CrPt₃, FePt, FePt₃ and Fe₃Pt) lay about as far below.", "r²SCAN can give a metal moments that are too large, or that the real one lacks, and can choose the wrong order."], "structure": {"cell": {"a": 2.914, "c": 5.629}, "sites": [["Fe", "1a", 0, 0, 0], ["Fe", "1b", 0.5, 0.5, 0.2383], ["Ru", "1a", 0, 0, 0.5192], ["Si", "1b", 0.5, 0.5, 0.7657]], "relaxed_in": "r²SCAN", "before_relaxation": {"source": "a calculated one from the Alexandria database", "space_group": "P4mm", "cell": {"a": 2.917, "c": 5.669}, "sites": [["Fe", "1a", 0, 0, 0], ["Fe", "1b", 0.5, 0.5, 0.2327], ["Ru", "1a", 0, 0, 0.5174], ["Si", "1b", 0.5, 0.5, 0.7658]]}}, "values": {"formation_energy_eV_per_atom": -0.262, "energy_above_hull_meV_per_atom": 87, "cohesive_energy_eV_per_atom": 5.34, "band_gap_eV": 0.0, "states_at_fermi_level_per_eV_per_atom": 0.78, "unenhanced_sommerfeld_coefficient_mJ_per_K2_per_mol_of_atoms": 1.83, "density_g_per_cm3": 8.37, "volume_Å3_per_atom": 11.95, "magnetic_order": "antiferromagnetic", "kind_of_order_is_decided_in_this_method": true, "net_moment_μB_per_formula_unit": 0.0, "dimensions_of_bonding": 3, "is_polar": true, "nearest_neighbours_Å": {"Fe–Si": 2.45, "Fe–Fe": 2.46, "Ru–Si": 2.48}, "neighbours": {"Fe1": "4 Si at 2.45 Å, 8 Fe (4 at 2.46 and 4 at 2.91 Å) and 2 Ru at 2.71 and 2.92 Å", "Fe2": "8 Fe (4 at 2.46 and 4 at 2.91 Å), 4 Ru at 2.60 Å and 2 Si at 2.66 and 2.97 Å", "Ru": "4 Si at 2.48 Å, 6 Fe (4 at 2.60, 1 at 2.71 and 1 at 2.92 Å) and 4 Ru at 2.91 Å", "Si": "6 Fe (4 at 2.45, 1 at 2.66 and 1 at 2.97 Å), 4 Ru at 2.48 Å and 4 Si at 2.91 Å"}, "lowest_mixture_of_other_formulas": [{"formula": "FeRu4Si3", "space_group": "Im-3m", "share_of_atoms": 0.5, "formation_energy_eV_per_atom": -0.571, "structure_is_from": "our own calculations"}, {"formula": "Fe13Si2", "space_group": "C2/m", "share_of_atoms": 0.312, "formation_energy_eV_per_atom": -0.133, "structure_is_by_analogy": true}, {"formula": "Fe8Si", "space_group": "C2/m", "share_of_atoms": 0.188, "formation_energy_eV_per_atom": -0.115, "structure_is_from": "our own calculations"}], "energy_above_that_mixture_meV_per_atom": 87}, "measured": ["Measured on Fe2RuSi (Fm-3m): saturation moment per atom 1.218 μB (saturation magnetization at 5 K)."], "notes_on_the_results": {"notes": ["Another structure of this formula, one built by analogy in space group F-43m, lies 54 meV per atom below the crystal. That structure has a formation energy of −0.316 eV per atom and 11.9 Å³ per atom, and is listed with 4 atoms in its primitive cell. On its own mesh of k-points, that structure's gap is zero in r²SCAN."]}, "run_times": {"relaxation_and_ground_state": ["The learned potential PET-OMat, first guess at the structure, which DFT may not use (4 atoms): 9 s on 4 vCPUs (AMD EPYC).", "r²SCAN single point, 19 runs: from 9 s (4 atoms, 192 k-points, spin-polarised) to 49 s (16 atoms, 256 k-points, spin-polarised, light settings) on 4 vCPUs (Intel Xeon), summing to 6.6 min.", "r²SCAN single point, 3 runs (8 atoms, spin-polarised): from 5 s (500 k-points, light settings) to 21 s (512 k-points, light settings) on 16 vCPUs, summing to 39 s.", "r²SCAN relaxation (4 atoms, 810 k-points, spin-polarised, 6 steps): 27 s on 4 vCPUs (Intel Xeon).", "r²SCAN relaxation, 3 runs (spin-polarised): from 14 s (8 atoms, 392 k-points, 6 steps) to 23 s (8 atoms, 400 k-points, 7 steps) on 16 vCPUs (Intel Xeon), summing to 59 s.", "r²SCAN single point, 2 runs (spin-polarised, light settings): 34 s (4 atoms, 810 k-points) and 56 s (8 atoms, 392 k-points) on 4 vCPUs (Intel Xeon).", "r²SCAN single point with band energies (8 atoms, 2,048 k-points, bands at 207 k-points, spin-polarised): 31 s on 16 vCPUs (Intel Xeon).", "Together these used 69 vCPU-minutes."]}}